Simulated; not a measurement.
{"formula": "Ca2Cr3O8", "space_group": "P-1", "property": "lattice thermal conductivity", "of": {"temperature_K": 300}, "method": {"name": "the phonons' Boltzmann equation with three-phonon, four-phonon and isotope scattering but none by spins, and wave-like tunnelling between branches, on forces from r²SCAN+U", "program": "The DFT code, phono3py 4.13 and FourPhonon 1.3, with our own scripts for the force constants", "known_error": "In our test of r²SCAN near 300 K on 44 crystals that are bonded in three dimensions, it lay typically 13% above single crystals' measured values and 50% above polycrystals', and one in ten was off by a factor of 2. None of those was a metal or a magnet, or held hydrogen."}, "notes": ["The crystal is taken as perfectly ordered, and any mixing of its elements on one kind of site, as in a solid solution, would usually lower the conductivity, and greatly if their masses differ widely.", "The conductivity is a mean over directions, for the perfect lattice as it is at 0 K, whether or not that survives to this temperature.", "The force constants were fitted to the forces in 142 randomly displaced supercells, with Born charges found by perturbation theory with PBEsol+U, on the crystal as relaxed in that, with a U of 2.8 eV on Cr.", "The forces are those of the ferromagnetic state that was calculated, at 0 K. Heat that the spins carry is left out, and so is their scattering of phonons. That scattering would lower the lattice's part, above all where the spins are disordered. In our test at 300 K, MnF₂, MnO and MnTe, and NiO and Fe₂O₃ with a U, came out at 0.7 to 1.4 times their measured conductivities, but Cr₂O₃ at 3.4 times.", "The strongest bonds set the cubic forces' share, which says little of a loosely held atom.", "The carriers' medians are weighted by the heat that each mode carries, and that of the free path needn't be the product of the other two. These medians follow whichever modes still carry the heat, so more scattering can raise them.", "Branches are counted from the lowest at each wavevector.", "The phonons' mesh has 567 wavevectors, and a listed mode's share of the heat is that of all its equivalent wavevectors together. The modes nearest Γ also stand for the longer waves that the mesh misses, so their shares, and those of the lowest frequencies, depend on the mesh.", "Tunnelling between branches is in the conductivity, and is left out of the shares of the heat and of the medians.", "An element's sites are numbered in the order in which the structure lists them.", "The heat capacity and the diffusivity too are the vibrations' alone.", "Wavevectors q are in the reciprocal axes of the conventional cell.", "The remaining notes are on the crystal's structure and ground state.", "r²SCAN+U can choose the wrong magnetic order, or give one to a crystal that really has none.", "With a U, an order of the d orbitals can distort a crystal far more than it really does."], "caution": "The crystal's structure or ground state is in some doubt; see the notes after the results.", "structure": {"cell": {"a": 4.985, "b": 5.915, "c": 6.242, "alpha": 61.92, "beta": 72.04, "gamma": 89.63}, "sites": [["Ca", "2i", 0.1707, 0.723, 0.5475], ["Cr", "1a", 0, 0, 0], ["Cr", "2i", 0.4896, 0.2631, 0.9958], ["O", "2i", 0.1051, 0.6841, 0.1921], ["O", "2i", 0.1124, 0.1176, 0.2048], ["O", "2i", 0.408, 0.0969, 0.8022], ["O", "2i", 0.4621, 0.5917, 0.7924]], "relaxed_in": "r²SCAN+U (U = 1 eV on Cr)", "starting_structure": "a calculated one from the Alexandria database"}, "values": {"conductivity_W_per_m_K": 10, "conductivity_by_axis_W_per_m_K": {"a": 11, "b": 10, "c": 9.0}, "principal_conductivities_W_per_m_K": [8.4, 10, 11], "isotopically_pure_conductivity_W_per_m_K": 10, "conductivity_in_100_nm_grains_W_per_m_K": 6.3, "conductivity_by_axis_within_one_100_nm_grain_W_per_m_K": {"a": 7.3, "b": 6.9, "c": 5.4}, "frequency_below_which_heat_is_carried_in_100_nm_grains_cm-1": {"50%": 102, "90%": 244}, "percent_of_heat_by_the_lowest_three_branches_in_100_nm_grains": 73, "lattice_thermal_diffusivity_mm2_per_s": 3.8, "isochoric_heat_capacity_MJ_per_m3_K": 2.63, "heat_carriers": {"median_free_path_nm": 43, "median_speed_km_per_s": 4.0, "median_lifetime_ps": 10, "percent_of_heat_capacity_that_carries_half_the_heat": 0.81}, "frequency_below_which_heat_is_carried_cm-1": {"50%": 78, "90%": 202}, "percent_of_heat_by_frequency_cm-1": {"0 to 50": 20, "50 to 100": 44, "100 to 150": 19, "150 to 200": 7, "200 to 250": 4, "250 to 300": 2, "over 300": 4}, "percent_of_heat_by_branch": {"1": 23, "2": 32, "3": 27, "4": 3, "5": 2, "6": 2, "7 to 39": 11}, "modes_that_carry_the_most_heat": [{"branch": 3, "at": "q = (1/9, 0, 0)", "equivalent_wavevectors": 2, "frequency_cm-1": 63, "speed_km_per_s": 7.8, "lifetime_ps": 29, "percent_of_heat": 3.2}, {"branch": 2, "at": "q = (0, 1/9, 0)", "equivalent_wavevectors": 2, "frequency_cm-1": 29, "speed_km_per_s": 4.8, "lifetime_ps": 74, "percent_of_heat": 2.7}, {"branch": 3, "at": "q = (0, 1/9, 0)", "equivalent_wavevectors": 2, "frequency_cm-1": 55, "speed_km_per_s": 7.8, "lifetime_ps": 26, "percent_of_heat": 2.6}, {"branch": 3, "at": "q = (0, 0, 1/7)", "equivalent_wavevectors": 2, "frequency_cm-1": 68, "speed_km_per_s": 7.0, "lifetime_ps": 26, "percent_of_heat": 2.3}, {"branch": 2, "at": "q = (1/9, 0, 1/7)", "equivalent_wavevectors": 2, "frequency_cm-1": 41, "speed_km_per_s": 4.3, "lifetime_ps": 67, "percent_of_heat": 2.3}, {"branch": 2, "at": "q = (0, 1/9, 1/7)", "equivalent_wavevectors": 2, "frequency_cm-1": 37, "speed_km_per_s": 4.4, "lifetime_ps": 55, "percent_of_heat": 2.0}, {"branch": 3, "at": "q = (1/9, −1/9, 0)", "equivalent_wavevectors": 2, "frequency_cm-1": 78, "speed_km_per_s": 7.8, "lifetime_ps": 19, "percent_of_heat": 1.9}, {"branch": 3, "at": "q = (1/9, 1/9, 1/7)", "equivalent_wavevectors": 2, "frequency_cm-1": 75, "speed_km_per_s": 7.4, "lifetime_ps": 20, "percent_of_heat": 1.9}], "heat_capacity_weighted_anharmonic_linewidth_percent_of_frequency": 1.6, "cubic_forces_at_classical_thermal_displacements_percent_of_harmonic": 15, "four_phonon_percent_of_heat_carrying_phonons_scattering": 4, "tunnelling_percent_of_conductivity": 4}, "ground_state": {"method": "r²SCAN+U", "program": "dft", "energy_above_hull_meV_per_atom": 63, "magnetic_order": "ferromagnetic"}, "notes_on_the_results": {"notes": ["The direction of the lowest principal value lies 6° from the normal to a and b.", "The conductivity would be 4% higher without four-phonon scattering, and unchanged in the relaxation-time approximation.", "Our own correction for the longest sound waves, which phono3py's mesh samples poorly, gives 15% of the conductivity.", "The grains' walls are taken to scatter every phonon. The conductivity in grains includes 0.40 W/(m K) of tunnelling, which was calculated again with the walls' scattering added to the modes' widths. The values by axis within one grain include tunnelling.", "Tunnelling isn't calculated again for the mean values without four-phonon scattering and with one isotope of each element, but is held at 0.39 W/(m K).", "By the fitted force constants, the lowest optical mode at Γ is 172 cm⁻¹, with 50% of its kinetic energy on Ca and 41% on Cr (30% on Cr2 and 11% on Cr1); and the lowest mode of the waves that double the cell, at q = (0, 0, 1/2), is 75 cm⁻¹, with 62% of its kinetic energy on Cr (44% on Cr2 and 18% on Cr1) and 36% on O (12% on O4 and 11% on O3). A mode can be low because its atoms are heavy, so these shares needn't show which atom is held most loosely.", "A separate calculation of its harmonic spectrum, by frozen waves, found no imaginary mode at its own wavevectors.", "The remaining notes are on the crystal's structure and ground state.", "The crystal's relaxation began in space group C2/m with 13 atoms in the primitive cell, and didn't keep that symmetry.", "Learned potentials relaxed some other structures of this formula and put them higher, and DFT didn't calculate them, so one may still be lower.", "In our tests on oxides of tetravalent or pentavalent Cr, so narrow a gap in r²SCAN with a U was typically a quarter of HSE06's. So it may be several times too narrow, though the only one that we could set against measurement was too wide."]}, "run_times": {"this_property": ["Drawing of randomly displaced supercells: 2 s on 4 vCPUs (AMD EPYC).", "r²SCAN+U single point, 146 runs (spin-polarised): from 16 s (39 atoms, 12 k-points) to 71 s (65 atoms, 2×2×2 k-mesh) on 16 vCPUs, summing to 79 min.", "PBEsol+U single point, 10 runs (13 atoms, spin-polarised): from 6 s (36 k-points, light settings) to 16 s (64 k-points) on 4 vCPUs (AMD EPYC), summing to 1.8 min.", "PBEsol+U single point (13 atoms, 288 k-points, spin-polarised): 15 s on 16 vCPUs (AMD EPYC).", "PBEsol+U search for the lowest filling of the orbitals, 2 runs (13 atoms, 3×3×3 k-mesh, spin-polarised, light settings): 6 to 33 s each on 4 vCPUs (AMD EPYC).", "PBEsol+U relaxation, 2 runs (13 atoms, spin-polarised): 20 s (288 k-points, 2 steps) and 21 s (150 k-points, 9 steps) on 16 vCPUs (AMD EPYC).", "PBEsol+U single point with band energies, 3 runs (13 atoms, 288 k-points, spin-polarised): from 16 s (bands at 38 k-points) to 36 s (bands at 448 k-points) on 16 vCPUs, summing to 77 s.", "PBEsol+U DFPT permittivity and Born charges with their ground state (13 atoms, 288 k-points, further k-points of its own for the field's response, spin-polarised): 2.2 min on 16 vCPUs (AMD EPYC).", "phono3py and FourPhonon, phonon Boltzmann transport with three-phonon scattering and randomly sampled four-phonon processes, after a fit of force constants to given forces (13 atoms, 567 three-phonon q-points): 6.2 min on 16 vCPUs (AMD EPYC).", "Together these used 24 vCPU-hours."]}}